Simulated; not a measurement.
{"formula": "Cu2ZnSnSe4", "space_group": "I-42m", "property": "relaxed structure and ground state", "method": {"name": "PBE0", "program": "dft", "in_general": "The crystal is relaxed with density functional theory in a plane-wave PAW code, using PBE0, a hybrid functional with a quarter of exact exchange, with spin. DFT starts from a learned potential's guess (PET-MAD or PET-OMat) where that lies near the starting structure, and from the starting structure too where the guess goes far. A few collinear magnetic orders are tried wherever a moment survives, and the relaxation keeps the starting symmetry unless such an order lowers it. All this is at 0 K, for perfectly ordered crystals, without zero-point energy, spin–orbit coupling, a Hubbard U or long-range dispersion forces. Here r²SCAN relaxes each crystal first and searches its magnetic orders. PBE0 then relaxes it again on a coarser k-mesh, and its energy is corrected to the usual mesh by the change that r²SCAN shows between the two. In HSE06, where we tested it, that leaves an error of about 2 meV per atom in an insulator, and up to 20 in a metal. Where both functionals give a crystal no moments and a gap of over 0.15 eV, and r²SCAN shows that the coarser mesh displaces its structure, that is corrected in the same way."}, "caution": "Some of these results are doubtful; see the notes after them.", "values": {"volume_Å3_per_atom": 23.38, "density_g_per_cm3": 5.57, "formation_energy_eV_per_atom": -0.533, "band_gap_eV": 1.32, "least_direct_gap_eV": 1.32, "magnetic_order": "none"}, "structure": {"cell": {"a": 5.703, "c": 11.504}, "sites": [["Cu", "4d", 0, 0.5, 0.25], ["Zn", "2a", 0, 0, 0], ["Sn", "2b", 0, 0, 0.5], ["Se", "8i", 0.2441, 0.2441, 0.1316]], "relaxed_in": "PBE0", "starting_structure": "a calculated one from the Materials Project", "before_relaxation": {"space_group": "I-42m", "cell": {"a": 5.758, "c": 11.521}, "sites": [["Cu", "4d", 0, 0.5, 0.25], ["Zn", "2a", 0, 0, 0], ["Sn", "2b", 0, 0, 0.5], ["Se", "8i", 0.2409, 0.2409, 0.1352]]}}, "notes_on_the_results": {"notes": ["Relaxed Cu₂ZnSnSe₄: space group I-42m, 8 atoms in the primitive cell, 23.38 Å³ per atom, 5.57 g/cm³", "Neighbours: Cu has 4 Se at 2.43 Å [CuSe₄ tetrahedron]. Zn has 4 Se at 2.48 Å [ZnSe₄ tetrahedron, angles 105 to 112°]. Sn has 4 Se at 2.56 Å [SnSe₄ tetrahedron]. Se has 2 Cu at 2.43 Å, 1 Zn at 2.48 Å and 1 Sn at 2.56 Å.", "Formation energy: −0.533 eV per atom, from fcc Cu (space group Fm-3m), hcp Zn (space group P6_3/mmc), grey Sn (space group Fd-3m) and trigonal Se (space group P3_121).", "Magnetism: no moments. No lower state with moments came from a search in r²SCAN, or from a start with high spins in PBE0.", "r²SCAN had relaxed the crystal to 23.10 Å³ per atom.", "Band gap (PBE0): 1.32 eV, direct, at Γ. On this structure r²SCAN has no gap. PBE0 is meant for wide gaps. In our tests, those that it put under 5 eV were 0.5 eV too wide on average, though ZnO's and AgCl's were a little too narrow."], "on_the_method": {"caveats": ["On this structure r²SCAN has no gap. PBE0 is meant for wide gaps. In our tests, those that it put under 5 eV were 0.5 eV too wide on average, though ZnO's and AgCl's were a little too narrow.", "This is the stannite ordering. Neutron studies find the kesterite ordering, with Cu and Zn partly mixed."]}}, "run_times": {"this_calculation": ["r²SCAN single point, 7 runs (8 atoms): from 6 s (75 k-points) to 26 s (432 k-points) on 4 vCPUs, summing to 1.8 min.", "r²SCAN relaxation (8 atoms, 200 k-points, 4 steps): 25 s on 4 vCPUs (AMD EPYC).", "PBE0 single point, 3 runs (8 atoms, 75 k-points): from 30 s to 69 s (spin-polarised) on 16 vCPUs, summing to 2.3 min.", "PBE0 single point, 2 runs (8 atoms, 75 k-points): 47 s and 77 s (spin-polarised) on 16 vCPUs (AMD EPYC).", "PBEsol+U single point (8 atoms, 16 k-points, spin-polarised): 10 s on 4 vCPUs (AMD EPYC).", "PBE0 relaxation (8 atoms, 75 k-points, 5 steps): 77 s on 16 vCPUs (Intel Xeon).", "r²SCAN single point with band energies, 2 runs (8 atoms, 245 k-points): 9 s (bands at 3 k-points) and 20 s (bands at 105 k-points) on 4 vCPUs (AMD EPYC).", "r²SCAN single point with band energies (8 atoms, 245 k-points, bands at 336 k-points): 20 s on 16 vCPUs (Intel Xeon).", "PBE0 single point with band energies (8 atoms, 75 k-points, bands at 1 k-point): 39 s on 16 vCPUs (AMD EPYC).", "Together these used 2.0 vCPU-hours."]}}